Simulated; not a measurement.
{"formula": "Y3RhIr2Zn2Sn", "space_group": "Amm2", "property": "optical response and colour of a metal", "method": {"name": "r²SCAN", "program": "dft", "known_error": "In our tests on 21 metals, its reflectance near 633 nm missed the measured one by 4 percentage points in the median, but by 19 to 28 in copper, TiN and AuAl₂, and in an earlier test by 38 in VN."}, "notes": ["The spectrum is that of independent particles, without local fields or spin–orbit coupling. The free electrons' damping isn't calculated, but taken as 0.1 eV. The transitions between bands are smeared by 0.1 eV, and their lifetimes, which would smooth peaks and dips, are left out.", "A reflectance is a flat surface's at normal incidence, and the colour is that of its mirror reflection in daylight. They and ε are means over polarisations. The film is free-standing and has that mean ε, and the sunlight is AM1.5G. The sphere is far smaller than the wavelength, and a value for a range is a mean over photon energy. The dip is the lowest clear local minimum from 390 to 750 nm, and its place is only rough.", "The lowest plasmon is taken as the first energy at which ε₁ rises through zero with an ε₂ under 2, or under 5 if that zero is sharp. The strongest peak of energy loss can lie far higher. Over 8 eV ε₁ often grazes zero, so the plasmon can be many eV wide, and another zero could have counted. Its energy hasn't been tested against measurement."], "structure": {"cell": {"a": 3.873, "b": 12.61, "c": 7.246}, "sites": [["Y", "2a", 0, 0, 0], ["Y", "4d", 0, 0.2075, 0.3993], ["Rh", "2a", 0, 0, 0.6038], ["Ir", "4e", 0.5, 0.1667, 0.1031], ["Zn", "4e", 0.5, 0.128, 0.7305], ["Sn", "2b", 0.5, 0, 0.3553]], "relaxed_in": "r²SCAN", "starting_structure": "a calculated one from the Open Quantum Materials Database"}, "values": {"unscreened_plasma_energy_of_free_electrons_eV": 3.07, "least_unscreened_plasma_energy_over_polarisations_eV": 2.69, "polarisation_of_plasmon_and_onset": "along a", "lowest_plasmon_eV": 14.66, "interband_onset_eV": null, "reflectance_percent": {"450 nm": 52, "550 nm": 51, "633 nm": 53, "650 nm": 55}, "permittivity_at_633_nm": {"ε1": -2.1, "ε2": 16}, "dip_in_reflectance": {"wavelength_nm": 500, "reflectance_percent": 51}, "interband_ε2": {"0.5 eV": 94, "0.75 eV": 62, "1 eV": 36, "1.25 eV": 29, "1.5 eV": 28, "2 eV": 16, "3 eV": 16, "5 eV": 7.8}, "plasmonic_quality_−ε1/ε2_at_633_nm": 0.12, "colour_CIELAB": {"L*": 77, "a*": 2, "b*": -1, "C*": 2}, "sunlight_absorbed_by_an_opaque_piece_percent": 40, "daylight_through_a_10_nm_film_percent": 26, "width_of_hyperbolic_range_eV": 0.0, "absorption_of_a_small_sphere_in_water_um2_per_um3": {"400 to 700 nm": 15, "700 to 1350 nm": 5.1}, "mean_interband_ε2_from_800_to_2500_nm": 46}, "ground_state": {"method": "r²SCAN", "program": "dft", "energy_above_hull_meV_per_atom": 43, "magnetic_order": "none"}, "notes_on_the_results": {"notes": ["The free electrons' plasma energy is 3.07 eV (3.5 along a, 2.7 along b and 2.9 along c). The plasmon is given for light polarised along a, where the crystal conducts best. That polarisation's ε₁ first rises through zero at 1.16 eV, but with an ε₂ of 22 that is too damped to count as a plasmon. The lowest zero that is sharp, or has little loss, is the plasmon at 14.66 eV.", "For light polarised along a, the ε₂ of the transitions between bands is already over 1 at 0.3 eV, the lowest energy that is looked at, so no onset is given. A clear window, in which it stays under 1 just above the plasmon, is looked for only where the plasmon lies under 5 eV.", "The absorption of a small sphere of it in water has no strong, clear peak between 0.5 and 5 eV, but rises to 64 μm² per μm³ by 5 eV. The sphere's plasmon needs ε₁ near −3.5 and a small ε₂.", "From 2.03 eV to 2.47 eV, ε₁ is negative for one polarisation and positive for another, and that is the widest of several such stretches. But to count as hyperbolic it has to be larger in size than ε₂ in both, and no such range is 0.05 eV wide. Within that stretch it comes nearest at 2.28 eV, where ε is 0.61 + 19i along a, −1.7 + 15i along b and 1.8 + 17i along c."]}, "run_times": {"this_property": ["r²SCAN single point with independent-particle optics (9 atoms, 360 k-points, 180-point k-mesh for the optics, 145 bands, k·p interpolation between the k-points): 2.4 min on 4 vCPUs (AMD EPYC)."]}}